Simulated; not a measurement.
{"formula": "Nb6PtGe", "space_group": "Pm-3", "property": "relaxed structure and formation energy", "method": {"name": "r²SCAN", "program": "dft", "known_error": "On alloys and other crystals with few anions or none in our tests, it missed measured formation enthalpies by 0.05 eV per atom and volumes by 1.5% on average. Its competing phases and elements may have used any of our builds. Put on one zero, their energies agreed within 0.13 meV per atom in nine of ten, but about one magnetic run in fifty ended in another state."}, "notes": ["A learned potential took the relaxation's first steps, and DFT finished it. No distortion of lower symmetry was looked for, except any that an order of spins or orbitals brings, so the crystal may be unstable against one.", "The values with spin–orbit coupling rest on a further run, with no atom moved and the spins started along c. All the others leave it out.", "The hull is built from a list of measured and predicted phases of these elements, in the same method. Most of those were relaxed by a learned potential and then loosely by DFT, which in a few left the potential's cell as it was.", "In our tests the cohesive energies of 22 transition metals missed by 0.4 eV per atom on average, and a compound carries its elements' errors in proportion.", "The states at the Fermi level are averaged over about 0.1 eV.", "The formation energy is relative to bcc Nb, fcc Pt and diamond Ge.", "Our list of phases has no other structure of this formula, so none was compared.", "The relaxed crystal is itself among the listed phases, one from the Materials Project."], "caution": "Some of these results are doubtful; see the notes after them.", "structure": {"cell": {"a": 5.161}, "sites": [["Nb", "6f", 0.2485, 0, 0.5], ["Pt", "1a", 0, 0, 0], ["Ge", "1b", 0.5, 0.5, 0.5]], "relaxed_in": "r²SCAN", "before_relaxation": {"source": "a calculated one from the Materials Project", "space_group": "Pm-3", "cell": {"a": 5.193}, "sites": [["Nb", "6f", 0.2499, 0, 0.5], ["Pt", "1a", 0, 0, 0], ["Ge", "1b", 0.5, 0.5, 0.5]]}}, "values": {"formation_energy_eV_per_atom": -0.371, "energy_above_hull_meV_per_atom": 63, "cohesive_energy_eV_per_atom": 6.39, "band_gap_eV": 0.0, "states_at_fermi_level_per_eV_per_atom": 1.21, "unenhanced_sommerfeld_coefficient_mJ_per_K2_per_mol_of_atoms": 2.85, "density_g_per_cm3": 9.97, "volume_Å3_per_atom": 17.19, "magnetic_order": "ferromagnetic", "kind_of_order_is_decided_in_this_method": false, "net_moment_μB_per_formula_unit": 1.42, "formation_energy_with_spin_orbit_eV_per_atom": -0.379, "band_gap_with_spin_orbit_eV": 0.0, "dimensions_of_bonding": 3, "is_polar": false, "nearest_neighbours_Å": {"Nb–Nb": 2.57, "Nb–Pt": 2.88, "Nb–Ge": 2.89}, "neighbours": {"Nb": "10 Nb (1 at 2.57, 1 at 2.60 and 8 at 3.16 Å), 2 Pt at 2.88 Å and 2 Ge at 2.89 Å", "Pt": "12 Nb at 2.88 Å [icosahedron]", "Ge": "12 Nb at 2.89 Å [icosahedron]"}, "lowest_mixture_of_other_formulas": [{"formula": "Nb13Pt3", "space_group": "Fm-3", "share_of_atoms": 0.5, "formation_energy_eV_per_atom": -0.37, "structure_is_from": "our own calculations"}, {"formula": "Nb2Ge", "space_group": "Pnma", "share_of_atoms": 0.375, "formation_energy_eV_per_atom": -0.511, "structure_is_from": "Alexandria"}, {"formula": "Nb3Pt", "space_group": "Pm-3n", "share_of_atoms": 0.125, "formation_energy_eV_per_atom": -0.457, "structure_is_from": "the Materials Project"}], "energy_above_that_mixture_meV_per_atom": 63}, "notes_on_the_results": {"notes": ["The magnetic order is undecided, since the lowest states are too close to rank with confidence. DFT often gives a metal weak moments that the real one lacks, so this one's may not be real.", "Its states at the Fermi level have no value with spin–orbit coupling, since the ground state and the further runs with it and without it don't all have the same net moment, which may or may not be the coupling's doing."]}, "run_times": {"relaxation_and_ground_state": ["The learned potential PET-MAD, first guess at the structure, which DFT may not use (8 atoms): 10 s on 4 vCPUs (Intel Xeon).", "r²SCAN single point, 8 runs (8 atoms): from 7 s (250 k-points, light settings) to 25 s (250 k-points, spin-polarised, light settings) on 4 vCPUs, summing to 1.8 min.", "r²SCAN single point, 2 runs (16 atoms, 5×5×5 k-mesh, spin-polarised, light settings): 7 to 10 s each on 16 vCPUs (AMD EPYC).", "r²SCAN relaxation (8 atoms, 250 k-points, spin-polarised, 4 steps): 9 s on 16 vCPUs (AMD EPYC).", "r²SCAN single point with band energies (8 atoms, 686 k-points, bands at 100 k-points, spin-polarised): 11 s on 16 vCPUs (AMD EPYC).", "r²SCAN single point with density of states (8 atoms, 128 k-points, 1,024-point k-mesh for the density of states, spin-polarised): 18 s on 4 vCPUs (AMD EPYC).", "r²SCAN+SOC single point with density of states (8 atoms, 128 k-points, 1,024-point k-mesh for the density of states): 33 s on 16 vCPUs (AMD EPYC).", "Together these used 28 vCPU-minutes."]}}